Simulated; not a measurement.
{"formula": "Ca2Pt2GaGe3", "space_group": "Cm", "property": "orbital make-up of the electronic states", "method": {"name": "r²SCAN, with Löwdin's projections of the states", "program": "our DFT code", "known_error": "In our tests on 61 crystals, our DFT code and VASP agreed within 0.05 eV on a centre and 1 point on a share nine times in ten, but another choice of orbitals often changes a share by 10 to 60% of itself, and typically moves a centre by 0.1 eV, or by 0.3 for an early metal's d and 0.7 for a metal's p."}, "notes": ["Our DFT code projects the states on free atoms' orbitals, made orthogonal by Löwdin's method, and our own script averages over energy, so counts and shares are approximate.", "A shell's centre is the mean energy of the middle 80% of its filled states, over all its element's atoms, and its marks are the means around their 10% and 90% points. Its count includes its share of the bonds, so a formally empty shell has one too.", "Energies are from the Fermi level, and states are counted down to −12 eV, or −17 for Ga 4s, Ga 4p, Ge 4s and Ge 4p. A shell may have gaps between its marks, so its centre is a mean and needn't be a level. Weight in a distant band can pull a mark far out, and the centre too.", "Densities of states are of both spins, and are converged to about 5%, except beside narrow peaks and in dips. Those at the Fermi level are averaged over about 0.1 eV, so beside a steep edge they take in its tail.", "The rest of the states lies in shells that aren't named, such as most elements' outer s, or in no orbital, as between the atoms. Most metals' empty p shells aren't projected on, so their neighbours' counts and shares take in part of that weight.", "The empty d shell of Ca is projected on for the shares, and not for the counts.", "The d shell of Ca is wide enough to take in part of the neighbours' states, so its weight at the Fermi level can be too high.", "These states are calculated without spin–orbit coupling, which would split Pt 5d."], "values": {"filled_shells": {"Pt 5d": {"electrons_per_atom": 9.0, "centre_eV": -3.95, "lower_mark_eV": -5.7, "upper_mark_eV": -2.1}, "Ga 4s": {"electrons_per_atom": 1.3, "centre_eV": -6.51, "lower_mark_eV": -9.8, "upper_mark_eV": -1.7}, "Ga 4p": {"electrons_per_atom": 2.4, "centre_eV": -3.4, "lower_mark_eV": -8.5, "upper_mark_eV": -0.7}, "Ge 4s": {"electrons_per_atom": 1.6, "centre_eV": -8.74, "lower_mark_eV": -11.1, "upper_mark_eV": -2.6}, "Ge 4p": {"electrons_per_atom": 3.0, "centre_eV": -3.51, "lower_mark_eV": -7.2, "upper_mark_eV": -0.8}}, "states_at_the_fermi_level_per_eV_per_atom": 0.34, "mean_states_per_eV_per_atom_in_ranges_from_the_fermi_level": {"−1.5 to 0 eV": 0.37, "−0.3 to 0 eV": 0.32, "0 to 0.3 eV": 0.33, "0 to 1.5 eV": 0.3}, "shares_at_the_fermi_level_percent": {"Ge 4p": 35, "Ca 3d": 18, "Pt 5d": 17, "Ga 4p": 10, "Ge 4s": 9, "Ga 4s": 4, "the rest": 7}, "states_at_the_fermi_level_per_eV_per_atom_of_its_element": {"Ca 3d": 0.25, "Pt 5d": 0.23, "Ga 4s": 0.11, "Ga 4p": 0.28, "Ge 4s": 0.079, "Ge 4p": 0.32}}, "structure": {"cell": {"a": 10.488, "b": 4.279, "c": 6.776, "beta": 91.13}, "sites": [["Ca", "2a", 0, 0, 0], ["Ca", "2a", 0.1562, 0, 0.4993], ["Pt", "2a", 0.2802, 0, 0.9968], ["Pt", "2a", 0.8763, 0, 0.5056], ["Ga", "2a", 0.4362, 0, 0.3037], ["Ge", "2a", 0.4418, 0, 0.6998], ["Ge", "2a", 0.7143, 0, 0.8004], ["Ge", "2a", 0.7194, 0, 0.2007]], "relaxed_in": "r²SCAN", "starting_structure": "a calculated one from the Open Quantum Materials Database"}, "ground_state": {"method": "r²SCAN", "program": "our DFT code", "energy_above_hull_meV_per_atom": 54, "magnetic_order": "none"}, "notes_on_the_results": {"notes": ["Within 1.5 eV of the Fermi level the density of states, per eV and atom and averaged over about 0.1 eV, is highest (0.49) at the lower end of that range. Within 1.5 eV of the Fermi level it is lowest (0.26) at +1.10 eV."]}, "run_times": {"this_property": ["Our DFT code, r²SCAN single point with density of states, 2 runs (8 atoms, 486 k-points, 2,890-point k-mesh for the density of states): 71 to 81 s each on 16 vCPUs (AMD EPYC).", "Of these, the runs added for the analysis of the shells (methods run: r²SCAN) used 19 vCPU-minutes.", "Of these, the runs added for the analysis of the Fermi level (methods run: r²SCAN) used 22 vCPU-minutes.", "A calculation may also rest on runs that weren't added for it."]}}